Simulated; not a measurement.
{"formula": "C4H4Li2O6", "space_group": "C222_1", "property": "Pockels effect", "method": {"name": "r²SCAN perturbation theory for χ⁽²⁾, the Raman tensors and the Born charges, and r²SCAN+rVV10 finite displacements for the vibrations at Γ, in a clamped cell at 0 K and at low optical frequency", "program": "The DFT code, with our own scripts for combining those by Veithen, Gonze and Ghosez's formula", "known_error": "The error of these figures isn't known, since our tests against measurement counted no such run."}, "notes": ["The groups that contain hydrogen are held in one orientation here. In a real crystal such groups often turn or are disordered, which can average their share of the effect away.", "The remaining notes are on the crystal's structure and ground state.", "Another structure of this formula may hold other molecules, as an isomer does, and then isn't a form of the same compound.", "The gap in r²SCAN+rVV10 is typically 20 to 30% too narrow, by our tests."], "caution": "Some of these results are doubtful; see the notes after them.", "structure": {"cell": {"a": 5.544, "b": 9.076, "c": 11.794}, "sites": [["Li", "8c", 0.0937, 0.2062, 0.0679], ["H", "8c", 0.0799, 0.4174, 0.8399], ["H", "8c", 0.1355, 0.077, 0.6475], ["C", "8c", 0.027, 0.4709, 0.1852], ["C", "8c", 0.2056, 0.4296, 0.3763], ["O", "8c", 0.119, 0.0163, 0.1345], ["O", "8c", 0.2097, 0.3113, 0.4321], ["O", "8c", 0.21, 0.369, 0.1556]], "relaxed_in": "r²SCAN+rVV10", "starting_structure": "a measured one from the Crystallography Open Database"}, "values": {"largest_r_pm_per_V": null, "largest_n3r_pm_per_V": null, "largest_n3r_over_the_permittivity_along_the_field_pm_per_V": null}, "ground_state": {"method": "r²SCAN+rVV10", "program": "dft", "energy_above_hull_meV_per_atom": 134, "magnetic_order": "none"}, "notes_on_the_results": {"notes": ["This run failed a check, so its figures are only in these notes, as calculated, and aren't given as values. The polar vibrations' springs are so weak, above all that of the one at 37 cm⁻¹, that an error of 0.06 eV/Å² in the force constants could change the result by more than a quarter. That vibration's kinetic energy is 68% O and 21% C.", "The electrons' response keeps r²SCAN's own gap, which is about 5.0 eV on its k-mesh, though a mesh can miss the band edges. The cell is clamped, as above its acoustic resonances, so the part that a piezoelectric strain adds is left out.", "r in pm/V, with its electrons' and its ions' parts in brackets, and x, y and z along a, b and c: r₆₃ = +0.75 (−0.07, +0.82), r₄₁ = +0.07 (−0.08, +0.14), r₅₂ = −0.02 (−0.07, +0.05), and symmetry gives the rest.", "The largest coefficient for any polarisation of the light and direction of the field is 0.75 pm/V, for light polarised at θ = 90° from z and φ = 45° from x, and a field along c. The clamped permittivity along that field is 3.97.", "Of that coefficient, taken as positive, the electrons give −0.07 pm/V and the ions +0.82. The ions' largest parts come from the vibrations at 37 cm⁻¹ (+0.67 pm/V, with its kinetic energy 68% on O and 21% on C) and 205 cm⁻¹ (+0.25 pm/V, with 76% on O and 12% on Li). With the force constants stiffer by an assumed error of 0.06 eV/Å², the largest r would be about 0.39 pm/V. With them as much softer, it could change far more.", "The electrons' refractive index n at low frequency is 1.595 for light polarised along a, 1.520 along b and 1.499 along c. A field E changes the refractive index n by −n³rE/2.", "The product n³r reaches 2.85 pm/V, for about the same light and field as r.", "The ratio of n³r to the clamped permittivity along the field reaches 0.72 pm/V, for about the same light and field as r.", "The remaining notes are on the crystal's structure and ground state.", "Another structure of this formula, a measured one (COD 4508049) in space group P2_1/c, lies 10 meV per atom below the crystal."]}, "run_times": {"this_property": ["r²SCAN DFPT Raman tensors and χ⁽²⁾ with their ground state (32 atoms, 18 k-points, 32-point k-mesh for the density and further k-points of its own for the field's response): 38 s on 16 vCPUs (Intel Xeon).", "r²SCAN+rVV10 finite-difference Γ-point phonons with their ground state (32 atoms, 30 k-points): 2.5 min on 16 vCPUs (AMD EPYC).", "r²SCAN DFPT permittivity and Born charges with their ground state (32 atoms, 30 k-points, further k-points of its own for the field's response): 12 s on 16 vCPUs (AMD EPYC).", "Together these used 54 vCPU-minutes."]}}